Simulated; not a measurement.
{"formula": "MnSbO2(PO4)", "space_group": "Pbcn", "property": "electric field gradients and quadrupole couplings", "method": {"name": "r²SCAN+U (U = 1.7 eV on Mn)", "program": "dft", "known_error": "In our tests on 74 crystals, none a known magnet or with a U, 83 quadrupole couplings lay typically 10% from the measured ones, but small ones can be far off, and in four salts with nearly degenerate d orbitals Fe's Mössbauer splittings were mostly 1.6 to 3 times too large."}, "notes": ["The gradients are for atoms at rest. Vzz is the tensor's principal value of largest size. A coupling is the size of eQVzz/h, for the isotope's tabulated quadrupole moment Q (Stone, IAEA, INDC(NDS)-0833, 2021). A site's number counts its element's sites in the structure's order.", "Spin–orbit coupling is left out, which can move the gradients at and beside Sb. In our tests it moved some heavy elements' by next to nothing, and Bi's in Bi₂Se₃ by over half.", "The gradients are those of the magnetic state, whose order, uneven filling of the orbitals or slight distortion can give a site a gradient or an asymmetry that the structure's symmetry forbids. Where it makes a site's atoms differ, the largest is given. An NQR line leaves out the hyperfine field of that order, which would split it.", "The remaining notes are on the crystal's structure and ground state.", "In our tests on oxides of divalent Mn or Ni, the gap in r²SCAN with a U was mostly too narrow, by up to 1.8 eV.", "r²SCAN+U can choose the wrong magnetic order, or give one to a crystal that really has none."], "caution": "Some of these results are doubtful; see the notes after them.", "values": {"sites": {"Mn": {"Vzz_1e21_V_per_m2": -5.12, "asymmetry": 0.28, "isotope": "55Mn", "quadrupole_coupling_size_MHz": 40.9, "highest_NQR_line_MHz": 12.1}, "Sb": {"Vzz_1e21_V_per_m2": -10.6, "asymmetry": 0.86, "Vzz_axis": "towards a neighbouring O", "isotope": "121Sb", "quadrupole_coupling_size_MHz": 140, "highest_NQR_line_MHz": 37.8}, "P": {"Vzz_1e21_V_per_m2": -4.43, "asymmetry": 0.1}, "O1": {"Vzz_1e21_V_per_m2": 11.2, "asymmetry": 0.78, "isotope": "17O", "quadrupole_coupling_size_MHz": 6.96, "highest_NQR_line_MHz": 1.91}, "O2": {"Vzz_1e21_V_per_m2": 12.6, "asymmetry": 0.83, "isotope": "17O", "quadrupole_coupling_size_MHz": 7.83, "highest_NQR_line_MHz": 2.13}, "O3": {"Vzz_1e21_V_per_m2": 10.1, "asymmetry": 0.45, "isotope": "17O", "quadrupole_coupling_size_MHz": 6.28, "highest_NQR_line_MHz": 1.82}}}, "structure": {"cell": {"a": 4.805, "b": 17.529, "c": 4.588}, "sites": [["Mn", "4c", 0, 0.0691, 0.25], ["Sb", "4c", 0, 0.7198, 0.25], ["P", "4c", 0, 0.4171, 0.25], ["O", "8d", 0.1487, 0.3686, 0.003], ["O", "8d", 0.1684, 0.2061, 0.0123], ["O", "8d", 0.2375, 0.4609, 0.3909]], "relaxed_in": "r²SCAN+U (U = 1.7 eV on Mn)", "starting_structure": "a calculated one from the Open Quantum Materials Database"}, "ground_state": {"method": "r²SCAN+U", "program": "dft", "energy_above_hull_meV_per_atom": 49, "magnetic_order": "antiferromagnetic"}, "notes_on_the_results": {"notes": ["By Löwdin's projections, Sb's p orbital along the axis of Vzz holds 0.59 electrons, and the two across it 0.57 each on average. These counts move charge from anions to cations, so they compare only between sites with like neighbours, and to about 0.03 electron. In our tests an imbalance of under 0.2 electron followed the gradient poorly.", "Where the asymmetry is near 1, Vzz's sign and axis say little."]}, "run_times": {"this_property": ["r²SCAN+U single point with electric field gradients (72 atoms, 64 k-points, spin-polarised): 2.6 min on 16 vCPUs (AMD EPYC).", "r²SCAN+U single point (72 atoms, 64 k-points, spin-polarised): 2.6 min on 16 vCPUs (AMD EPYC).", "Together these used 82 vCPU-minutes."]}}